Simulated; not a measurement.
{"formula": "MnSiO3", "space_group": "P-1", "property": "electric field gradients and quadrupole couplings", "method": {"name": "r²SCAN+U (U = 1.7 eV on Mn)", "program": "dft", "known_error": "In our tests on 74 crystals, none a known magnet or with a U, 83 quadrupole couplings lay typically 10% from the measured ones, but small ones can be far off, and in four salts with nearly degenerate d orbitals Fe's Mössbauer splittings were mostly 1.6 to 3 times too large."}, "notes": ["The gradients are for atoms at rest. Vzz is the tensor's principal value of largest size. A coupling is the size of eQVzz/h, for the isotope's tabulated quadrupole moment Q (Stone, IAEA, INDC(NDS)-0833, 2021). A site's number counts its element's sites in the structure's order.", "The gradients are those of the magnetic state, whose order, uneven filling of the orbitals or slight distortion can give a site a gradient or an asymmetry that the structure's symmetry forbids. Where it makes a site's atoms differ, the largest is given. An NQR line leaves out the hyperfine field of that order, which would split it.", "The remaining notes are on the crystal's structure and ground state.", "In our tests on oxides of divalent Mn or Ni, the gap in r²SCAN with a U was mostly too narrow, by up to 1.8 eV.", "r²SCAN+U can choose the wrong magnetic order, or give one to a crystal that really has none."], "caution": "Some of these results are doubtful; see the notes after them.", "structure": {"cell": {"a": 6.73, "b": 7.613, "c": 16.004, "alpha": 91.96, "beta": 96.12, "gamma": 94.8}, "sites": [["Mn", "2i", 0.0429, 0.0678, 0.1047], ["Mn", "2i", 0.0675, 0.5341, 0.606], ["Mn", "2i", 0.1595, 0.6146, 0.8059], ["Mn", "2i", 0.1725, 0.145, 0.3129], ["Mn", "2i", 0.1958, 0.6888, 0.0174], ["Mn", "2i", 0.2631, 0.2395, 0.5081], ["Mn", "2i", 0.3759, 0.8518, 0.2066], ["Si", "2i", 0.1205, 0.2065, 0.7517], ["Si", "2i", 0.2201, 0.8368, 0.4704], ["Si", "2i", 0.2412, 0.2878, 0.9342], ["Si", "2i", 0.3193, 0.9186, 0.663], ["Si", "2i", 0.3234, 0.4541, 0.1899], ["Si", "2i", 0.4227, 0.5413, 0.3807], ["Si", "2i", 0.4924, 0.8201, 0.9119], ["O", "2i", 0.0332, 0.6939, 0.4807], ["O", "2i", 0.0591, 0.1687, 0.9705], ["O", "2i", 0.0692, 0.3985, 0.7234], ["O", "2i", 0.0697, 0.922, 0.2253], ["O", "2i", 0.1379, 0.3059, 0.1933], ["O", "2i", 0.155, 0.7685, 0.6899], ["O", "2i", 0.1681, 0.0188, 0.4286], ["O", "2i", 0.1773, 0.4854, 0.9287], ["O", "2i", 0.2355, 0.1141, 0.6788], ["O", "2i", 0.2497, 0.3871, 0.3947], ["O", "2i", 0.2556, 0.8453, 0.9072], ["O", "2i", 0.2769, 0.6197, 0.1342], ["O", "2i", 0.2837, 0.2207, 0.8386], ["O", "2i", 0.3414, 0.8988, 0.5626], ["O", "2i", 0.3515, 0.0165, 0.1019], ["O", "2i", 0.3547, 0.48, 0.5773], ["O", "2i", 0.3794, 0.738, 0.4178], ["O", "2i", 0.4182, 0.5567, 0.2786], ["O", "2i", 0.448, 0.2651, 0.9958], ["O", "2i", 0.4612, 0.0717, 0.2862], ["O", "2i", 0.4946, 0.6535, 0.8422]], "relaxed_in": "r²SCAN+U (U = 1.7 eV on Mn)", "starting_structure": "a measured one from the Crystallography Open Database"}, "values": {"sites": {"Mn1": {"Vzz_1e21_V_per_m2": 3.6, "asymmetry": 0.5, "Vzz_axis": "at 72° to its shortest bond (to O)", "isotope": "55Mn", "quadrupole_coupling_size_MHz": 28.7, "highest_NQR_line_MHz": 8.26}, "Mn2": {"Vzz_1e21_V_per_m2": 2.3, "asymmetry": 0.54, "Vzz_axis": "at 83° to its shortest bond (to O)", "isotope": "55Mn", "quadrupole_coupling_size_MHz": 18.3, "highest_NQR_line_MHz": 5.24}, "Mn3": {"Vzz_1e21_V_per_m2": -2.66, "asymmetry": 0.38, "isotope": "55Mn", "quadrupole_coupling_size_MHz": 21.2, "highest_NQR_line_MHz": 6.19}, "Mn4": {"Vzz_1e21_V_per_m2": 1.85, "asymmetry": 0.65, "Vzz_axis": "at 71° to its shortest bond (to O)", "isotope": "55Mn", "quadrupole_coupling_size_MHz": 14.8, "highest_NQR_line_MHz": 4.14}, "Mn5": {"Vzz_1e21_V_per_m2": 7.28, "asymmetry": 0.63, "Vzz_axis": "at 88° to its shortest bond (to O)", "isotope": "55Mn", "quadrupole_coupling_size_MHz": 58.1, "highest_NQR_line_MHz": 16.3}, "Mn6": {"Vzz_1e21_V_per_m2": -7.33, "asymmetry": 0.29, "Vzz_axis": "towards a neighbouring O", "isotope": "55Mn", "quadrupole_coupling_size_MHz": 58.5, "highest_NQR_line_MHz": 17.3}, "Mn7": {"Vzz_1e21_V_per_m2": -7.83, "asymmetry": 0.27, "Vzz_axis": "towards a neighbouring O", "isotope": "55Mn", "quadrupole_coupling_size_MHz": 62.5, "highest_NQR_line_MHz": 18.5}, "Si1": {"Vzz_1e21_V_per_m2": -3.09, "asymmetry": 0.74}, "Si2": {"Vzz_1e21_V_per_m2": -3.08, "asymmetry": 0.26}, "Si3": {"Vzz_1e21_V_per_m2": -2.2, "asymmetry": 0.71}, "Si4": {"Vzz_1e21_V_per_m2": -3.02, "asymmetry": 0.49}, "Si5": {"Vzz_1e21_V_per_m2": -2.84, "asymmetry": 0.53}, "Si6": {"Vzz_1e21_V_per_m2": -3.37, "asymmetry": 0.26}, "Si7": {"Vzz_1e21_V_per_m2": -3.78, "asymmetry": 0.51}, "O1": {"Vzz_1e21_V_per_m2": 4.37, "asymmetry": 0.15, "isotope": "17O", "quadrupole_coupling_size_MHz": 2.71, "highest_NQR_line_MHz": 0.808}, "O2": {"Vzz_1e21_V_per_m2": 4.21, "asymmetry": 0.68, "isotope": "17O", "quadrupole_coupling_size_MHz": 2.61, "highest_NQR_line_MHz": 0.726}, "O3": {"Vzz_1e21_V_per_m2": 4.81, "asymmetry": 0.89, "isotope": "17O", "quadrupole_coupling_size_MHz": 2.98, "highest_NQR_line_MHz": 0.802}, "O4": {"Vzz_1e21_V_per_m2": 4.2, "asymmetry": 0.03, "isotope": "17O", "quadrupole_coupling_size_MHz": 2.6, "highest_NQR_line_MHz": 0.78}, "O5": {"Vzz_1e21_V_per_m2": 4.62, "asymmetry": 0.46, "isotope": "17O", "quadrupole_coupling_size_MHz": 2.86, "highest_NQR_line_MHz": 0.825}, "O6": {"Vzz_1e21_V_per_m2": 4.18, "asymmetry": 0.19, "isotope": "17O", "quadrupole_coupling_size_MHz": 2.59, "highest_NQR_line_MHz": 0.771}, "O7": {"Vzz_1e21_V_per_m2": 5.13, "asymmetry": 0.76, "isotope": "17O", "quadrupole_coupling_size_MHz": 3.18, "highest_NQR_line_MHz": 0.874}, "O8": {"Vzz_1e21_V_per_m2": -4.67, "asymmetry": 0.96, "isotope": "17O", "quadrupole_coupling_size_MHz": 2.89, "highest_NQR_line_MHz": 0.769}, "O9": {"Vzz_1e21_V_per_m2": 7.81, "asymmetry": 0.41, "isotope": "17O", "quadrupole_coupling_size_MHz": 4.84, "highest_NQR_line_MHz": 1.41}, "O10": {"Vzz_1e21_V_per_m2": 4.46, "asymmetry": 0.43, "isotope": "17O", "quadrupole_coupling_size_MHz": 2.76, "highest_NQR_line_MHz": 0.802}, "O11": {"Vzz_1e21_V_per_m2": 5.58, "asymmetry": 0.49, "isotope": "17O", "quadrupole_coupling_size_MHz": 3.46, "highest_NQR_line_MHz": 0.995}, "O12": {"Vzz_1e21_V_per_m2": 5.21, "asymmetry": 0.85, "isotope": "17O", "quadrupole_coupling_size_MHz": 3.22, "highest_NQR_line_MHz": 0.874}, "O13": {"Vzz_1e21_V_per_m2": 7.47, "asymmetry": 0.8, "isotope": "17O", "quadrupole_coupling_size_MHz": 4.62, "highest_NQR_line_MHz": 1.26}, "O14": {"Vzz_1e21_V_per_m2": 8.27, "asymmetry": 0.11, "isotope": "17O", "quadrupole_coupling_size_MHz": 5.12, "highest_NQR_line_MHz": 1.53}, "O15": {"Vzz_1e21_V_per_m2": 5.1, "asymmetry": 0.7, "isotope": "17O", "quadrupole_coupling_size_MHz": 3.16, "highest_NQR_line_MHz": 0.877}, "O16": {"Vzz_1e21_V_per_m2": 4.82, "asymmetry": 0.65, "isotope": "17O", "quadrupole_coupling_size_MHz": 2.98, "highest_NQR_line_MHz": 0.837}, "O17": {"Vzz_1e21_V_per_m2": 8.0, "asymmetry": 0.34, "isotope": "17O", "quadrupole_coupling_size_MHz": 4.95, "highest_NQR_line_MHz": 1.45}, "O18": {"Vzz_1e21_V_per_m2": 7.76, "asymmetry": 0.46, "isotope": "17O", "quadrupole_coupling_size_MHz": 4.8, "highest_NQR_line_MHz": 1.39}, "O19": {"Vzz_1e21_V_per_m2": 8.33, "asymmetry": 0.5, "isotope": "17O", "quadrupole_coupling_size_MHz": 5.16, "highest_NQR_line_MHz": 1.48}, "O20": {"Vzz_1e21_V_per_m2": -5.03, "asymmetry": 0.85, "isotope": "17O", "quadrupole_coupling_size_MHz": 3.11, "highest_NQR_line_MHz": 0.845}, "O21": {"Vzz_1e21_V_per_m2": 7.49, "asymmetry": 0.94, "isotope": "17O", "quadrupole_coupling_size_MHz": 4.63, "highest_NQR_line_MHz": 1.24}}}, "ground_state": {"method": "r²SCAN+U", "program": "dft", "energy_above_hull_meV_per_atom": 0, "magnetic_order": "ferrimagnetic", "kind_of_order_is_decided_in_this_method": false}, "notes_on_the_results": {"notes": ["By Löwdin's projections, Mn5's d orbitals hold 5.22 electrons, and dxy + dx²−y² − (dxz + dyz)/2 − dz² is +0.04, with z along the axis of Vzz; Mn6's d orbitals hold 5.21 electrons, and dxy + dx²−y² − (dxz + dyz)/2 − dz² is −0.04, with z along the axis of Vzz; Mn7's d orbitals hold 5.20 electrons, and dxy + dx²−y² − (dxz + dyz)/2 − dz² is −0.04, with z along the axis of Vzz. These counts move charge from anions to cations, so they compare only between sites with like neighbours, and to about 0.03 electron. A positive imbalance makes Vzz more positive, but uneven p orbitals, which aren't counted, often outweigh it.", "Where the asymmetry is near 1, Vzz's sign and axis say little.", "The remaining notes are on the crystal's structure and ground state.", "The magnetic order is undecided, since the lowest states are too close to rank with confidence."]}, "run_times": {"this_property": ["r²SCAN+U single point with electric field gradients (70 atoms, 60 k-points, spin-polarised): 9.1 min on 16 vCPUs (AMD EPYC).", "r²SCAN+U single point (70 atoms, 60 k-points, spin-polarised): 12 min on 16 vCPUs (AMD EPYC).", "Together these used 5.7 vCPU-hours."]}}